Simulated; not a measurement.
{"film": "amorphous In–Zn oxide (In:Zn = 1:2)", "defect": "one H in an oxygen vacancy", "method": "Plane-wave PAW DFT in VASP 6.6.1, with the potentials In_d, Ga_d_GW, Zn, O and H, at 450 eV, in a periodic amorphous cell of about 72 metal atoms, made self-consistent at the one k-point (¼, ¼, ¼). Each run begins with a rough one in PBEsol, which in a charged cell gives a BRMIX warning, as it starts from neutral atoms. Every run is a single point at a structure that r²SCAN relaxed in our DFT code, in a cell that a learned potential had quenched. A defect's structure is a minimum from a search about one site. It needn't be the lowest there, nor its charge the stable one. The cell has one defect for about 100 O, and a uniform background cancels any charge. Its O are matched to the perfect film's by the least movement, which also names any vacant site, and a distance from the defect is from the nearest of that site and its H. r²SCAN and LAK are meta-GGAs, and HSE06 is a screened hybrid. A quadrupole coupling, as NMR sees it, is C_Q = eQV_zz/h, where V_zz is the largest principal value in size of the electric field gradient at the nucleus, with the atoms at rest and no spin. η is that tensor's asymmetry, from 0 to 1, and near 1 the sign of C_Q means little. Q is 2.85783 for ²H, −25.58 for ¹⁷O, 772 for ¹¹⁵In, 107 for ⁷¹Ga and 122 for ⁶⁷Zn, in mb (Pyykkö, Mol. Phys. 116, 1328, 2018), the last good to 8%. The cores are frozen, so their polarisation is left out. The atoms described are any H, any hydroxyl's O, the nearest metal to any H on metal and, where electrons are trapped, the nearby metal or pair of metals whose spheres gain most s electrons in r²SCAN. Beside an H, those must also match the metals that hold the electrons in our DFT code. If that leaves no O or no metal, the most changed one is added, which is that within 4 Å whose 1s level the defect moves most, up or down. In, Ga and Zn count as bonded to O within 2.65, 2.35 and 2.5 Å, and to H within 2.45, 2.2 and 2.25, and H to O within 1.3.", "film's_making": "The film is modelled by 7 cubic, periodic and stoichiometric cells of 156 atoms, with no surface and no hydrogen of their own. A learned potential cooled each from a melt, at 10 K/ps from 1,900 to 700 K, at no pressure. 1 more of this film's cells was dropped for beginning to crystallise. r²SCAN relaxed the cells to zero pressure, though a cube keeps a shear stress of about 1 GPa, and aged them: it put a vacancy (neutral, and +2) or a proton at each O, or a hydride beside each metal atom, relaxed, undid that and relaxed again, and kept any form that was over 0.04 eV lower with no O–O or metal–metal bond. A wider search can still find lower ones. A sputtered or ALD film isn't made so, and its structure may differ.", "known_errors": "Against PySCF's r²SCAN with all electrons in 11 small molecules, the gradients at In, Ga and Zn were on average 10 to 12% too small with the usual potentials, and 2 to 4% with semicore ones, which free the next s and p shells. With either they were about 4% too small at O, and 3% too large at H. In four cells of amorphous InGaZnO₄, semicore potentials raised In's by 10%, Ga's by 9% and Zn's by 4%. No value here is corrected for that. In five defects' cells with the usual potentials, a cutoff of 600 eV or four k-points moved an element's in r²SCAN by under 1% on average. No larger cell was tried, and no second code has repeated a film.", "lab_check": "Against seven measured couplings of Zn, Ga and O in crystalline oxides and hydroxides, r²SCAN's median miss was 20%, which misses our bar of 15%, LAK's 20% and HSE06's 18%. r²SCAN's were 20 to 26% too small at three Ga, 43% at the one Zn, and up to 17% too large at three O. With semicore potentials, which we tried afterwards, its median miss was 18%. We found none at In or H, or in a film.", "series": "Quadrupole couplings: single H atoms in oxygen vacancies in amorphous In–Zn oxide (In:Zn = 1:2)", "cell": {"name": "cell 7, site 108", "atoms_with_no_defect": "In24 Zn48 O84", "side_Å": 12.44, "film's_density_g/cm³": 6.17}, "charge": "−1", "hydrogen_is": "H on metal", "metals_about_the_vacant_site_in_the_perfect_film": "Zn4", "atoms_within_4_Å_of_the_defect_or_described_below,_by_their_numbers_in_this_cell,_xyz_in_Å": "the vacant site: 1.26 -0.38 1.30; H 155: 0.00 0.00 0.00; Zn 68: 1.00 -0.73 -1.00; Zn 35: -0.73 1.30 -0.89; Zn 41: 0.98 -1.47 2.63; Zn 30: 2.78 0.23 1.88; Zn 31: -0.22 0.59 2.09; O 105: -1.35 1.74 1.01; O 98: -0.46 -1.25 -2.28; O 149: -1.01 -1.07 2.85; Zn 54: -1.79 -2.05 -1.05; O 141: 1.97 0.52 -2.14; O 146: 0.52 2.76 -1.03; O 79: 3.14 2.01 1.13; O 82: 4.28 -1.07 1.45; Zn 48: 1.03 -3.45 0.45; O 102: -0.95 -3.03 0.34; O 140: 2.85 0.99 3.73; O 127: 1.75 -2.53 -1.06; O 76: -2.61 1.22 -1.50; Zn 62: 1.18 0.52 4.49; O 113: 0.86 -3.50 2.44; O 151: -3.23 -1.01 -0.04; O 89: 1.50 -1.58 4.56; In 4: 2.58 2.30 -0.83; O 85: -0.24 1.78 3.75; In 15: -3.39 1.09 0.61; Zn 27: -1.32 -3.10 2.36", "about_this_form": ["In r²SCAN this form's highest filled level lies over the conduction edge or within 0.3 eV of it, so in a larger cell the band may take its electrons.", "Its H is bonded as at charge +1, and metals nearby trap the two further electrons. Except in Ga-rich films with no In, such forms nearly always lie over their site's form at +1 in HSE06, even with the Fermi level at the conduction edge."], "nuclei": [{"nucleus": "²H of atom 155", "is": "an H on metal", "neighbours_(and_how_many_O_each_metal_has)": "Zn at 1.60 Å (3 O), Zn at 1.73 Å (3 O), Zn at 2.19 Å (3 O); nearest O at 2.42 and 2.63 Å", "C_Q_MHz": {"r²SCAN": 0.056, "LAK": 0.058, "HSE06": 0.057}, "η": {"r²SCAN": 0.76, "LAK": 0.76, "HSE06": 0.79}}, {"nucleus": "¹⁷O of atom 98", "is": "the most changed O within 4 Å", "neighbours_(and_how_many_O_each_metal_has)": "Zn at 1.98 Å (4 O), Zn at 2.01 Å (3 O), In at 2.14 Å (6 O), In at 2.15 Å (6 O)", "from_the_defect_Å": 2.64, "in_the_perfect_film": "Zn at 1.96 Å (4 O), Zn at 2.03 Å (4 O), Zn at 2.08 Å (5 O), In at 2.42 Å (6 O), In at 2.46 Å (6 O)", "moved_from_there_Å": 0.61, "in_the_perfect_film_in_r²SCAN": {"C_Q_MHz": -2.12, "η": 0.64}, "C_Q_MHz": {"r²SCAN": 1.87, "LAK": 1.79, "HSE06": 1.94}, "η": {"r²SCAN": 0.39, "LAK": 0.34, "HSE06": 0.44}}, {"nucleus": "⁶⁷Zn of atom 68", "is": "the nearest metal to an H on metal", "neighbours": "O at 1.95, 1.95 and 2.01 Å; H at 1.60 Å; nearest metal Zn at 2.67 Å", "from_the_defect_Å": 1.6, "in_the_perfect_film": "O at 1.93, 1.98, 2.01 and 2.03 Å; nearest metal Zn at 2.82 Å", "moved_from_there_Å": 0.45, "in_the_perfect_film_in_r²SCAN": {"C_Q_MHz": 16.6, "η": 0.94}, "C_Q_MHz": {"r²SCAN": 18.1, "LAK": 18.6, "HSE06": 18.7}, "η": {"r²SCAN": 0.89, "LAK": 0.89, "HSE06": 0.94}}, {"nucleus": "⁶⁷Zn of atom 41", "is": "a metal with a share of the trapped electrons", "neighbours": "O at 2.01, 2.04 and 2.04 Å; nearest metal Zn at 2.45 Å", "from_the_defect_Å": 1.74, "in_the_perfect_film": "O at 1.95, 1.96, 1.97 and 1.99 Å; nearest metal Zn at 2.60 Å", "moved_from_there_Å": 0.31, "s_electrons_gained_in_r²SCAN": 0.08, "in_the_perfect_film_in_r²SCAN": {"C_Q_MHz": -10.2, "η": 0.61}, "C_Q_MHz": {"r²SCAN": -11.8, "LAK": -13.0, "HSE06": -13.4}, "η": {"r²SCAN": 0.39, "LAK": 0.38, "HSE06": 0.37}}], "other_atoms_within_4_Å": {"columns": "the atom (and its neighbours), its distance from the defect in Å, C_Q in MHz in the perfect film in r²SCAN, the same here in r²SCAN, LAK and HSE06, and η here in r²SCAN", "rows": ["Zn 35 (3 O and 1 H, was 5 O) 1.73 13.2 -16.2 16.4 -16.7 0.94", "Zn 30 (3 O, was 4 O) 1.75 -11.9 12.4 12.4 12.4 0.66", "Zn 31 (3 O and 1 H, was 4 O) 1.94 16.9 -19.8 -20.0 -20.0 0.74", "O 105 (In2Zn2) 2.42 -1.73 2.47 2.43 2.56 0.72", "O 149 (Zn4) 2.83 4.57 4.75 4.39 4.84 0.55", "Zn 54 (4 O) 2.92 26.5 29.7 30.4 30.1 0.54", "O 141 (In2Zn2) 2.96 -3.04 -2.88 -2.78 -2.99 0.24", "O 146 (InZn2, was In2Zn2) 3.00 2.13 -2.53 -2.39 -2.67 0.53", "O 79 (InZn2, was InZn3) 3.06 -2.71 3.90 3.68 4.02 0.49", "O 82 (In2Zn) 3.11 4.65 5.21 4.79 5.48 0.25", "Zn 48 (4 O) 3.18 -21.3 -21.1 -21.4 -22.2 0.12", "O 102 (InZn3) 3.19 -1.68 -1.85 -1.78 -1.86 0.30", "O 140 (Zn4) 3.22 -1.40 1.15 -1.17 -1.17 0.96", "O 127 (InZn3) 3.23 2.90 3.51 3.32 3.59 0.10", "O 76 (In2Zn2) 3.24 -2.78 3.20 2.97 3.36 0.15", "Zn 62 (4 O) 3.32 27.0 -26.9 -27.2 -27.8 0.96", "O 113 (InZn4) 3.35 2.56 -2.07 -1.99 -2.11 0.94", "O 151 (In2Zn2) 3.39 -2.75 2.76 2.57 -2.99 1.00", "O 89 (InZn3) 3.48 4.69 4.79 4.52 4.96 0.17", "In 4 (6 O) 3.56 -211 265 264 281 0.68", "O 85 (InZn3) 3.59 3.24 3.26 3.07 3.43 0.78", "In 15 (6 O) 3.61 -166 -148 -147 -157 0.63", "Zn 27 (5 O) 3.90 18.8 13.5 14.0 13.9 0.48"]}, "run_times": ["r²SCAN ground state, with core levels and field gradients, in VASP, 2 runs (156 atoms): 590 to 598 s each on 16 vCPUs (AMD EPYC).", "LAK ground state, with core levels and field gradients, in VASP (156 atoms): 278 s on 16 vCPUs (AMD EPYC).", "HSE06 ground state, with core levels and field gradients, in VASP (156 atoms): 1,805 s on 16 vCPUs (AMD EPYC)."]}